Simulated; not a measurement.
{"formula": "CsYCdSe3", "space_group": "Cmcm", "property": "point defect", "of": {"defect": "N on Se's site", "site": ["Se", "4c", 0, 0.9407, 0.25]}, "method": {"name": "r²SCAN+rVV10 supercell at one k-point, searched from several starting structures in PBEsol, corrected for its size, and set against HSE06's band edges", "program": "VASP 6.6.1, with our DFT code for the band edges and the permittivity, and pydefect 0.10.1 for the correction", "known_error": "Twenty-four acceptors' levels were 0.26 eV from measured ones on average, and mostly too deep, and localised holes were up to 0.8 eV too deep; formation energies were 0.5 eV off for Schottky and Frenkel pairs, nearly all in halides, and a like calculation of neutral oxygen vacancies was 0.8 eV off."}, "notes": ["Charges from +3 to −1 were calculated, in a supercell of 48 atoms whose images lie 10.2 Å apart. There, at one mean-value k-point, away from Γ, VASP relaxed 19 defect structures with PBEsol, and then, with r²SCAN+rVV10, the best at each charge that the defect held. A relaxation stops, often at its first step in the second functional, once it is predicted to gain under 4 meV more in the first or 8 meV in the second, and that gain is counted. One that runs out of steps may have up to 50 meV left. The size correction (after Kumagai and Oba) uses a static permittivity of 7.0 to 13.3 by axis. Of two sites it is on the one that is lowest at a charge of −1, by 0.12 eV in PBEsol. Its other charges were started only there, and on another site its levels may differ.", "N₂ is taken as no richer than at 1000 K and 1 bar, and all else is at 0 K.", "The remaining notes are on the crystal's structure and ground state.", "The gap in r²SCAN+rVV10 is typically 20 to 30% too narrow, by our tests."], "caution": "Some of these results are doubtful; see the notes after them.", "structure": {"cell": {"a": 4.247, "b": 15.82, "c": 11.094}, "sites": [["Cs", "4c", 0, 0.2571, 0.25], ["Y", "4a", 0, 0, 0], ["Cd", "4c", 0, 0.5431, 0.25], ["Se", "4c", 0, 0.9407, 0.25], ["Se", "8f", 0, 0.379, 0.5444]], "relaxed_in": "r²SCAN+rVV10", "starting_structure": "a measured one from the Crystallography Open Database"}, "values": {"host_band_gap_eV": 3.14, "stable_charges": [0, -1], "further_charges_may_be_stable": true, "transition_levels": [{"charges": "0/-1", "above_valence_band_eV": 0.57, "below_conduction_band_eV": 2.56, "kind": "hole localised at the defect"}], "formation_energy_with_fermi_level_at_valence_band_top_eV": {"+3": 3.25, "+2": 3.0, "+1": 3.39, "0": 2.87, "-1": 3.44}, "formation_energy_with_fermi_level_in_mid_gap_eV": 1.87, "growth_for_these_energies": {"favours_the_defect": "most", "chemical_potentials_from_elements_at_0_K_eV": {"N": -1.03, "Se": -1.5}, "in_equilibrium_with": ["elemental Cd", "N₂ gas at 1000 K and 1 bar", "solid CsYSe₂ (structure by analogy)"]}, "unpaired_electrons": {"0": 1, "-1": 0}, "capture_of_a_carrier": {"charge_before": 0, "captures": "electron", "zero_phonon_line_eV": 2.57, "relaxation_energy_eV": 0.6, "mean_phonon_energy_meV": 21, "huang_rhys_factor": 28.7, "classical_barrier_to_nonradiative_capture_eV": 1.61, "emission_peak_if_radiative_eV": 1.97, "emission_width_at_300_K_eV": 0.43}}, "ground_state": {"method": "r²SCAN+rVV10", "program": "our DFT code", "energy_above_hull_meV_per_atom": 0, "magnetic_order": "none"}, "notes_on_the_results": {"notes": ["Aligned by the mean electrostatic potential, HSE06's valence-band top lies 0.28 eV below r²SCAN+rVV10's, and its conduction-band bottom 0.19 eV above r²SCAN+rVV10's, whose gap is 2.66 eV with the supercell's settings. Unless it is said below, a deep level stays put while those edges move, so its depth changes by that edge's shift.", "At the level (0/−1) the hole is localised on a single N (one with 2 Cd and 2 Y neighbours). Its energy is taken from the orbital that it empties, in the distorted cell with that orbital filled, since r²SCAN would spread it out, and moves with the valence-band top from r²SCAN to HSE06. It isn't known whether the defect can turn positive, since no starting structure put a second hole into the first one's distortion.", "At a charge of −1, it has 2 Y at 2.25 Å and 2 Cd at 2.32 Å, where Se had 2 Cd at 2.67 Å, 2 Y at 2.93 Å and 2 Cs at 3.60 Å (of which 2 Cs are now 3.99 to 4.02 Å away), and lies 0.6 Å off the site. At a charge of 0 the defect has the localised hole. 57% of its orbital is on one N. The N's 2 bonds to Y, of 2.25 Å, lengthen by 0.19 Å, and its 2 bonds to Cd, of 2.32 Å, shorten by 0.03 Å.", "At a charge of +3 it or the atoms near it can rearrange, but the best such structure that was found misses being stable by 0.38 eV where it comes nearest: it has 2 Se at 1.98 Å, 1 Cd at 2.22 Å and 1 Y at 2.23 Å, where Se had 2 Cd at 2.67 Å, 2 Y at 2.93 Å and 2 Cs at 3.60 Å (of which 2 Cs are now 4.36 to 5.42 Å away, 1 Y is now 5.02 Å away and 1 Cd is now 4.18 Å away), and lies 2.3 Å off the site.", "At a charge of 0 the defect can capture an electron from the conduction-band bottom, which frees 2.57 eV. The atoms then move, by 3.7 amu^½ Å in mass-weighted distance, and give 0.60 eV to phonons, so the emission peaks at 1.97 eV. Of that relaxation, 0.19 eV is the correction for the cell's size, mostly for the ions' polarisation beyond it. The motion and its forces are only those within the cell. By the forces that set off that motion, the phonons' mean energy is 21 meV, and so the Huang–Rhys factor is 29. That makes the band 0.26 eV wide at half its height in the cold, and 0.43 eV at 300 K. The two states' parabolas cross 1.6 eV up, which is the classical barrier to capture without light. Any error in HSE06's gap passes into these energies. Stiff modes rule the phonons' mean energy, so the Huang–Rhys factor is a lower bound. In our tests in GaN, this method's emission peaks were 0.15 to 0.9 eV too low.", "Only the nearest neighbours are listed, so longer bonds may be left out. HSE06 often makes so wide a gap too narrow, by a few tenths of an eV or, in the widest, by over 2 eV, so levels may lie further from one edge or both than is given, and one just inside the true gap may be missed. The edges' error also passes into the formation energies of charged states, and of those with a shallow or localised carrier."]}, "run_times": {"this_property": ["Our DFT code, r²SCAN single point, 2 runs (12 atoms): 15 s (24 k-points) and 19 s (120 k-points) on 4 vCPUs (AMD EPYC).", "Our DFT code, r²SCAN single point with band energies (12 atoms, 24 k-points, bands at 49 k-points): 9 s on 16 vCPUs (Intel Xeon).", "Our DFT code, r²SCAN single point with band energies (12 atoms, 24 k-points, bands at 8 k-points): 12 s on 4 vCPUs (AMD EPYC).", "Our DFT code, HSE06 single point with band energies (12 atoms, 24 k-points, bands at 1 k-point): 77 s on 16 vCPUs (AMD EPYC).", "Our DFT code, r²SCAN single point with band energies (12 atoms, 81 k-points, bands at 4 k-points): 21 s on 4 vCPUs (Intel Xeon).", "Our DFT code, r²SCAN DFPT Γ-point phonons, permittivity and Born charges with their ground state (12 atoms, 40 k-points, further k-points of its own for the field's response): 59 s on 16 vCPUs (AMD EPYC).", "pydefect, finite-size charge corrections, 31 runs: 2 to 4 s each on 4 vCPUs, summing to 81 s.", "Its runs, timed or not, include those on the perfect crystal, and any on an element, but not those behind its hull of competing phases."]}}